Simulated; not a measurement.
{"formula": "Li4PdIrO6", "space_group": "C2", "property": "band gap", "method": {"name": "HSE06, without phonons or spin–orbit coupling", "program": "The DFT code (and the DFT code for the ground state's spin–orbit coupling)", "known_error": "In our one test on a magnet of a 4d or 5d metal HSE06's gap was about 2 eV wider than the measured one, and in 44 magnetic insulators of 3d metals it missed by 0.7 eV on average."}, "notes": ["Spin–orbit coupling, which is left out, may change this gap.", "An atomic sphere holds only a third to three quarters of a 4d or 5d ion's spin.", "Coordinates of k are in the reciprocal axes of the conventional cell.", "The remaining notes are on the crystal's structure and ground state.", "The magnetic orders were compared without spin–orbit coupling, which is strong on Ir, and can change which is lowest.", "r²SCAN can choose the wrong magnetic order, or give one to a crystal that really has none."], "caution": "Some of these results are doubtful; see the notes after them.", "values": {"band_gap_eV": 1.52, "gap_type": "direct", "valence_top_at": "zone-boundary point k = (0.5, 0.5, 0)", "conduction_bottom_at": "zone-boundary point k = (0.5, 0.5, 0)", "least_direct_gap_eV": 1.52, "band_gap_with_spin_orbit_eV": null, "sizes_of_the_largest_moments_within_atomic_spheres_μB": {"Ir": 0.5, "O": 0.1}}, "structure": {"cell": {"a": 5.136, "b": 8.979, "c": 5.055, "beta": 109.64}, "sites": [["Li", "2a", 0, 0, 0], ["Li", "2a", 0, 0.3268, 0], ["Li", "2a", 0, 0.6493, 0], ["Li", "2b", 0, 0.156, 0.5], ["Pd", "2b", 0, 0.4915, 0.5], ["Ir", "2b", 0, 0.8239, 0.5], ["O", "4c", 0.2293, 0.6587, 0.7347], ["O", "4c", 0.2456, 0.8318, 0.269], ["O", "4c", 0.2492, 0.9856, 0.7352]], "relaxed_in": "r²SCAN", "starting_structure": "a calculated one from the Open Quantum Materials Database"}, "ground_state": {"method": "r²SCAN", "program": "The DFT code, and the DFT code for spin–orbit coupling, in r²SCAN's locally collinear form", "energy_above_hull_meV_per_atom": 34, "band_gap_eV": 0.29, "band_gap_with_spin_orbit_eV": 0.36, "magnetic_order": "ferromagnetic", "kind_of_order_is_decided_in_this_method": false}, "notes_on_the_results": {"notes": ["Both edges belong to the minority spin.", "HSE06 can hold up moments and open a false gap in a compound of a 4d or 5d metal that is really a metal, as many ruthenates and molybdates are.", "HSE06 with spin–orbit coupling isn't set up here for magnets. The change that the coupling makes in r²SCAN would leave a gap of 1.58 eV, but what it does to this partly filled shell there needn't hold in HSE06.", "The remaining notes are on the crystal's structure and ground state.", "The magnetic order is undecided, since the lowest states are too close to rank with confidence.", "The gap depends on the order: in r²SCAN and on the same k-points, another state, with opposed spins and no net moment, has a gap that is 0.09 eV wider.", "A distortion to a lower symmetry strains the crystal by up to 1.0% and shifts atoms by up to 0.07 Å, which is averaged out in the structure that is given.", "Spin–orbit coupling takes the ground state's largest spin moment from 0.47 to 0.19 μB.", "The two runs' gaps are 0.36 eV with the coupling and 0.31 eV without it. The gap with the coupling is given as it stands, so its difference from the ground state's own gap includes the change of PAW data. The spins' common axis was held where it started, and another may be lower in energy.", "With spin–orbit coupling, Ir's spin density can point many ways within each atom, and r²SCAN has no unique form for that. The run with it takes the locally collinear form, which follows the spin's direction at each point. The gap and Ir's spin can depend strongly on that choice, and on the code. The projected form, which is the DFT code's default and takes only the spin along one axis, tends to give narrower gaps, and the multicollinear form wider ones. None is known to be the most accurate."]}, "run_times": {"this_property": ["HSE06 single point with band energies, 2 runs (12 atoms, 4×4×4 k-mesh, spin-polarised): 50 s (bands at 7 k-points) and 53 s (bands at 5 k-points) on 16 vCPUs (Intel Xeon)."]}}